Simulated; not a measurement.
{"formula": "Zn3(BO3)2", "space_group": "P-1", "property": "electronic permittivity and Born charges", "method": {"name": "HSE06 perturbation theory, with the ions held, on the structure from r²SCAN", "program": "dft", "known_error": "In our tests of HSE06 on 19 crystals without moments, the electronic permittivity was typically 2% from the measured one, and at worst 35% too low."}, "notes": ["The indices and the reflectance, at normal incidence, hold well below the gap and above the vibrations, and the polarisability is by Clausius and Mossotti's relation. A single permittivity is a mean over directions, and the single index and the reflectance follow from the mean electronic permittivity. The principal indices are listed lowest first, and the birefringence is their spread.", "Tensors have x along a and y in the plane of a and b, and a Born tensor is that of the atom at its site's listed position, with a row for each direction of the field. An element's sites are numbered in the structure's order.", "The structure's stability wasn't tested in HSE06.", "The remaining notes are on the crystal's structure and ground state.", "The gap in r²SCAN is typically 20 to 30% too narrow, by our tests."], "structure": {"cell": {"a": 6.292, "b": 8.234, "c": 10.016, "alpha": 90.16, "beta": 90.25, "gamma": 73.27}, "sites": [["Zn", "2i", 0.0151, 0.2885, 0.4186], ["Zn", "2i", 0.1083, 0.0665, 0.1566], ["Zn", "2i", 0.2227, 0.1054, 0.6767], ["Zn", "2i", 0.2498, 0.4006, 0.076], ["Zn", "2i", 0.4389, 0.7171, 0.1782], ["Zn", "2i", 0.4806, 0.7221, 0.6605], ["B", "2i", 0.1572, 0.577, 0.326], ["B", "2i", 0.1829, 0.5867, 0.8247], ["B", "2i", 0.3391, 0.9006, 0.9164], ["B", "2i", 0.3354, 0.9324, 0.4131], ["O", "2i", 0.0031, 0.3081, 0.1156], ["O", "2i", 0.0257, 0.7162, 0.3915], ["O", "2i", 0.1691, 0.0088, 0.8442], ["O", "2i", 0.1813, 0.0631, 0.3497], ["O", "2i", 0.2199, 0.5932, 0.1966], ["O", "2i", 0.2288, 0.4225, 0.3894], ["O", "2i", 0.2401, 0.6161, 0.6965], ["O", "2i", 0.3053, 0.4478, 0.8945], ["O", "2i", 0.3296, 0.9042, 0.0535], ["O", "2i", 0.3273, 0.9138, 0.5495], ["O", "2i", 0.4903, 0.2136, 0.1488], ["O", "2i", 0.498, 0.1787, 0.6597]], "relaxed_in": "r²SCAN", "starting_structure": "a calculated one from the Materials Project"}, "values": {"electronic_permittivity": 2.84, "refractive_index": 1.69, "principal_refractive_indices": [1.627, 1.711, 1.717], "birefringence": 0.09, "reflectance_below_the_gap": 0.065, "electronic_polarisability_Å3_per_formula_unit": 11.3, "electronic_permittivity_tensor": [[2.77, -0.12, -0.07], [-0.12, 2.84, -0.04], [-0.07, -0.04, 2.92]], "born_charges_e": [{"site": "Zn1", "mean": 2.11, "tensor": [[2.01, 0.01, -0.03], [0.06, 2.05, 0.05], [-0.02, -0.08, 2.26]]}, {"site": "Zn2", "mean": 2.13, "tensor": [[2.21, -0.04, 0.06], [-0.16, 2.13, 0.13], [-0.04, 0.17, 2.07]]}, {"site": "Zn3", "mean": 2.11, "tensor": [[2.19, -0.09, -0.13], [-0.17, 2.11, -0.22], [-0.08, -0.09, 2.03]]}, {"site": "Zn4", "mean": 2.1, "tensor": [[2.09, -0.03, -0.03], [0, 2.0, -0.13], [-0.14, -0.05, 2.23]]}, {"site": "Zn5", "mean": 2.1, "tensor": [[1.95, -0.02, 0.02], [0.1, 2.3, 0.12], [-0.05, -0.03, 2.04]]}, {"site": "Zn6", "mean": 2.11, "tensor": [[2.24, -0.09, -0.17], [-0.17, 2.01, -0.17], [-0.07, -0.23, 2.08]]}, {"site": "B1", "mean": 2.1, "tensor": [[1.0, -0.5, -0.9], [-0.48, 2.91, 0], [-0.72, 0.18, 2.38]]}, {"site": "B2", "mean": 2.06, "tensor": [[1.67, -0.94, -0.47], [-0.78, 2.17, -0.66], [-0.36, -0.59, 2.32]]}, {"site": "B3", "mean": 2.14, "tensor": [[1.68, -0.92, -0.05], [-0.94, 1.73, 0.27], [0.11, 0.03, 3.02]]}, {"site": "B4", "mean": 2.21, "tensor": [[1.62, -0.91, -0.11], [-0.84, 1.99, -0.35], [-0.26, -0.17, 3.03]]}, {"site": "O1", "mean": -1.73, "tensor": [[-2.02, 0.37, 0.45], [0.34, -1.93, -0.07], [0.33, 0.01, -1.26]]}, {"site": "O2", "mean": -1.8, "tensor": [[-1.32, 0.64, 0.36], [0.61, -2.22, -0.37], [0.28, -0.44, -1.85]]}, {"site": "O3", "mean": -1.75, "tensor": [[-1.9, 0.25, -0.18], [0.34, -1.5, 0.46], [-0.26, 0.57, -1.86]]}, {"site": "O4", "mean": -1.8, "tensor": [[-1.42, 0.59, -0.36], [0.57, -2.1, 0.36], [-0.34, 0.36, -1.89]]}, {"site": "O5", "mean": -1.72, "tensor": [[-1.47, -0.27, 0.51], [-0.28, -1.56, -0.17], [0.46, -0.11, -2.14]]}, {"site": "O6", "mean": -1.73, "tensor": [[-1.52, 0.12, 0.24], [0.13, -2.35, 0.42], [0.27, 0.28, -1.3]]}, {"site": "O7", "mean": -1.71, "tensor": [[-1.78, -0.03, 0.22], [-0.1, -1.23, 0.5], [0.18, 0.39, -2.13]]}, {"site": "O8", "mean": -1.76, "tensor": [[-1.36, 0.66, 0.01], [0.57, -2.07, 0.57], [0.06, 0.56, -1.85]]}, {"site": "O9", "mean": -1.8, "tensor": [[-1.14, 0.26, 0.15], [0.25, -1.47, -0.09], [0.11, 0.02, -2.78]]}, {"site": "O10", "mean": -1.83, "tensor": [[-1.17, 0.04, 0.04], [0.08, -1.54, 0.25], [0.08, 0.19, -2.76]]}, {"site": "O11", "mean": -1.78, "tensor": [[-1.7, 0.65, 0.15], [0.65, -1.82, -0.38], [0.21, -0.38, -1.82]]}, {"site": "O12", "mean": -1.76, "tensor": [[-1.85, 0.23, 0.22], [0.24, -1.6, -0.53], [0.26, -0.6, -1.81]]}]}, "measured": ["Measured on Zn3(BO3)2 (phase not stated): refractive index 1.669 (at 589 nm, least principal value).", "Measured on Zn3(BO3)2 (phase not stated): refractive index 1.72 (at 589 nm, greatest principal value)."], "ground_state": {"method": "r²SCAN", "program": "dft", "energy_above_hull_meV_per_atom": 25, "magnetic_order": "none"}, "run_times": {"this_property": ["HSE06 single point (44 atoms, 8 k-points): 27 s on 16 vCPUs (AMD EPYC).", "HSE06 DFPT permittivity and Born charges with their ground state (44 atoms, 8 k-points, further k-points of its own for the field's response): 4.4 min on 16 vCPUs (AMD EPYC).", "Together these used 78 vCPU-minutes."]}}